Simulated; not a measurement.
{"material": "Cu on Ge(001)", "family": "semiconductors under one contact", "design": {"semiconductor": "Ge", "face": "(001)", "contact": "Cu"}, "name": "Cu on Ge(001)", "semiconductor": "Ge", "semiconductor_face": "(001)", "contact": "Cu", "contact_structure": "fcc", "contact_space_group": "Fm-3m", "spin": "none, so any magnetic order is left out", "terminating_element": null, "segregated_element": null, "method": "Periodic cells of alternating semiconductor and contact, each with two interfaces and its own orientation of the contact, which takes the strain. The learned potential PET-MAD chose each cell's endings and arrangement. Our DFT code then relaxed all but the semiconductor's middle in r²SCAN (PAW, 480 eV). A barrier joins r²SCAN's Fermi level to the bulk's HSE06 band edges through the electrostatic potential in that middle, with spin–orbit coupling in the valence edge. It and the interface energy are means of the cell's two interfaces. The interface energy is against the bulk semiconductor and the strained contact, whose strain energy is the learned potential's, at the chemical potentials given, and against the pure element for any added atoms. A relaxation has settled once its forces are under 0.12 eV/Å and the next step promises under 0.03 eV, or once they are under 0.35 eV/Å and two steps have gained under 0.03 eV.", "check_against_measurements": {"summary": "The calculated electron barriers were compared with 84 published values, for cleanly laid metals and a few silicides on 16 semiconductors, and their difference between two semiconductors under one contact was 0.42 eV off (root mean square), or 0.38 eV without two partly finished cases. Diamond, SiC, GaN and ZnO were then set aside, as their barriers had been 0.6 to 1.2 eV off in separate checks of changing the contact, and on the other eleven it was 0.30 eV off, against 0.58 eV for predicting none, with barriers that were 0.16 eV too low on average, and nearly 0.4 eV on ZnS, ZnTe and CdTe. The difference between two contacts on one III–V crystal was worse than predicting none, and so was that between two nitrides or other such compounds on Si or Ge. On Ge, counting a later comparison, six of the seven contacts that were calculated under 0.35 eV measure 0.49 to 0.60. The ordered alloys, InAs, GaSb, AlSb, AlP, BP, BAs, BeTe, CdSe, the polar faces of CdS, compound contacts on any of these but Si and Ge, hole barriers, interface energies and the effect of changing the face are unchecked.", "properties": {"electron barrier": {"bar": "missed, with an error in a change of 0.42 eV, against a bar of 0.40 and 1.50 for predicting no change, once two partly finished cases are counted", "least_change_taken_as_resolved": "0.45 eV"}}, "failed": {"a barrier's change between two contacts on one III–V crystal": "an error in a change of 0.22 eV, against a bar of 0.40 and 0.17 for predicting no change", "a barrier's change between two nitrides or other such compounds on Si or Ge": "an error in a change of 0.36 eV, against a bar of 0.40 and 0.26 for predicting no change"}}, "known_limit": "In the comparison with measurements, six of the seven contacts on Ge whose electron barriers were calculated under 0.35 eV measure 0.49 to 0.60 eV. So a low calculated electron barrier on Ge, or a high one for holes, is probably not a real contact's.", "notes": ["every interface is clean and at 0 K; the search lets the outer 3 to 4 Å of each crystal mix, which for a reactive metal can take up most or all of the contact, as that may be only 11 Å thick", "the search is short and can miss the lowest arrangement, and the barriers have no image lowering or band bending", "VASP supplied the band edges' small steps from the k-mesh to the true extrema, and the spin–orbit shift", "the k-mesh is shifted to leave out the zone's centre, so states at a band's very edge aren't sampled; a negative barrier means that the Fermi level lies in the band, and its size is rough"], "electron_barrier_eV": 0.56, "hole_barrier_eV": 0.09, "hse06_band_gap_eV": 0.65, "interface_energy_J_per_m2": 1.17, "values_are": "means over the cells", "cells_without_a_result": 0, "barrier_standard_error_eV": 0.07, "barrier_standard_error_is": "from the 0.14 eV by which such a contact's cells usually scatter", "chemical_potentials_against_the_elements_eV": {"Ge": 0.0, "Cu": 0.0}, "cells": [{"contact_face": "(100)", "contact_strains_percent": [-1.6, -1.6], "area_angstrom2": 80.5, "formula": "Cu108Ge75", "electron_barrier_eV": 0.58, "hole_barrier_eV": 0.08, "interface_energy_J_per_m2": 1.12, "k_mesh": [4, 4, 1], "largest_force_eV_per_angstrom": 0.031, "relaxation_settled": true, "thickest_mixed_layer_angstrom": 0.0, "contact_atoms": 108, "contact_atoms_over_3.6_angstrom_from_the_semiconductors": 78, "structure_from_the_learned_potential": {"lattice_angstrom": [[4.013, 8.027, 0.0], [-8.027, 4.013, 0.0], [0.416, 2.046, 36.727]], "species": ["Cu", "Cu", "Cu", "Cu", "Cu", "Cu", "Cu", "Cu", "Cu", "Cu", "Cu", "Cu", "Cu", "Cu", "Cu", "Cu", "Cu", "Cu", "Cu", "Cu", "Cu", "Cu", "Cu", "Cu", "Cu", "Cu", "Cu", "Ge", "Cu", "Ge", "Ge", "Ge", "Ge", "Ge", "Ge", "Ge", "Ge", "Ge", "Ge", "Ge", "Ge", "Ge", "Ge", "Ge", "Ge", "Ge", "Ge", "Ge", "Ge", "Ge", "Ge", "Ge", "Ge", "Ge", "Ge", "Ge", "Ge", "Ge", "Ge", "Ge", "Ge", "Ge", "Ge", "Ge", "Ge", "Ge", "Ge", "Ge", "Ge", "Ge", "Ge", "Ge", "Ge", "Ge", "Ge", "Ge", "Ge", "Ge", "Ge", "Ge", "Ge", "Ge", "Ge", "Ge", "Ge", "Ge", "Ge", "Ge", "Ge", "Ge", "Ge", "Ge", "Ge", "Ge", "Ge", "Ge", "Ge", "Ge", "Ge", "Ge", "Ge", "Ge", "Ge", "Cu", "Cu", "Cu", "Cu", "Cu", "Cu", "Cu", "Cu", "Cu", "Cu", "Cu", "Cu", "Cu", "Cu", "Cu", "Cu", "Cu", "Cu", "Cu", "Cu", "Cu", "Cu", "Cu", "Cu", "Cu", "Cu", "Cu", "Cu", "Cu", "Cu", "Cu", "Cu", "Cu", "Cu", "Cu", "Cu", "Cu", "Cu", "Cu", "Cu", "Cu", "Cu", "Cu", "Cu", "Cu", "Cu", "Cu", "Cu", "Cu", "Cu", "Cu", "Cu", "Cu", "Cu", "Cu", "Cu", "Cu", "Cu", "Cu", "Cu", "Cu", "Cu", "Cu", "Cu", "Cu", "Cu", "Cu", "Cu", "Cu", "Cu", "Cu", "Cu", "Cu", "Cu", "Cu", "Cu", "Cu", "Cu", "Cu", "Cu"], "cartesian_positions_angstrom": [[-2.436, 6.345, -13.83], [-4.908, 6.026, -13.837], [-1.826, 1.393, -13.825], [0.646, 1.706, -13.827], [-0.273, 9.088, -13.806], [-5.206, 8.51, -13.803], [0.035, 6.653, -13.805], [-2.753, 8.798, -13.805], [-2.128, 3.866, -13.793], [-4.586, 3.558, -13.791], [2.509, 6.976, -13.797], [-3.06, 11.288, -13.799], [0.337, 4.185, -13.777], [-1.645, 10.176, -12.046], [1.414, 5.58, -12.009], [-3.832, 7.43, -12.012], [-3.527, 4.95, -11.991], [-1.046, 5.27, -11.983], [-0.718, 2.807, -11.983], [-6.296, 7.122, -12.001], [-3.208, 2.472, -11.985], [-0.445, 0.36, -11.992], [-4.119, 9.924, -11.934], [-5.992, 4.615, -11.968], [1.094, 8.015, -11.935], [-1.363, 7.686, -11.928], [-0.3, 9.194, -10.203], [-5.003, 6.094, -10.14], [0.611, 1.725, -10.159], [-2.306, 6.01, -10.023], [-1.883, 1.976, -9.992], [2.507, 6.037, -9.941], [-2.693, 10.087, -9.912], [-5.915, 7.983, -8.621], [-6.111, 4.11, -8.634], [-2.037, 8.024, -8.58], [2.055, 8.009, -8.524], [-2.029, 3.996, -8.556], [0.033, 4.028, -7.189], [-0.002, 8.006, -7.153], [-4.066, 3.982, -7.158], [-4.002, 8.02, -7.048], [0.01, 0.079, -7.047], [-0.012, 10.016, -5.708], [-4.016, 5.98, -5.684], [-4.004, 10.062, -5.672], [0.003, 2.076, -5.669], [0.007, 6.01, -5.706], [2.007, 6.02, -4.257], [-2.007, 2.007, -4.257], [-2.007, 6.02, -4.257], [-2.007, 10.033, -4.257], [-6.02, 6.02, -4.257], [2.007, 8.027, -2.838], [-2.007, 4.013, -2.838], [-2.007, 8.027, -2.838], [-6.02, 4.013, -2.838], [-6.02, 8.027, -2.838], [-4.013, 8.027, -1.419], [0.0, 0.0, -1.419], [0.0, 4.013, -1.419], [0.0, 8.027, -1.419], [-4.013, 4.013, -1.419], [-4.013, 10.033, 0.0], [0.0, 2.007, 0.0], [0.0, 6.02, 0.0], [0.0, 10.033, 0.0], [-4.013, 6.02, 0.0], [-2.007, 6.02, 1.419], [-2.007, 10.033, 1.419], [-6.02, 6.02, 1.419], [2.007, 6.02, 1.419], [-2.007, 2.007, 1.419], [-2.007, 8.027, 2.838], [-6.02, 4.013, 2.838], [-6.02, 8.027, 2.838], [2.007, 8.027, 2.838], [-2.007, 4.013, 2.838], [0.0, 4.013, 4.257], [0.0, 8.027, 4.257], [-4.013, 4.013, 4.257], [-4.013, 8.027, 4.257], [0.0, 0.0, 4.257], [0.038, 6.023, 5.685], [0.004, 10.028, 5.724], [-4.073, 6.028, 5.678], [-3.969, 10.022, 5.687], [-0.06, 2.009, 5.665], [-2.024, 6.047, 7.03], [-6.122, 6.048, 7.081], [2.074, 5.987, 7.116], [-1.995, 10.001, 7.171], [-2.01, 2.007, 7.186], [-6.048, 4.046, 8.506], [-1.958, 4.103, 8.552], [2.091, 7.979, 8.6], [-2.023, 7.952, 8.627], [1.961, 3.988, 8.608], [-4.034, 4.316, 9.886], [-4.109, 7.127, 9.927], [0.022, 7.503, 9.966], [-0.025, 4.654, 10.049], [-3.916, 11.922, 10.096], [-2.61, 2.018, 10.152], [-3.44, 9.471, 10.209], [-1.998, 8.362, 11.937], [-1.359, 3.439, 11.897], [-4.217, 5.638, 11.922], [-6.711, 5.282, 11.939], [-1.112, 1.004, 11.932], [-2.324, 10.835, 11.967], [0.723, 6.208, 11.945], [3.21, 6.527, 11.979], [-3.866, 3.151, 11.961], [-1.725, 5.892, 12.0], [0.43, 8.713, 11.989], [1.092, 3.736, 12.006], [-4.482, 8.102, 12.065], [-5.274, 4.222, 13.763], [-2.475, 2.067, 13.762], [-0.947, 9.786, 13.782], [1.834, 7.613, 13.776], [-5.588, 6.669, 13.783], [-2.796, 4.529, 13.782], [-3.092, 6.982, 13.803], [2.135, 5.164, 13.792], [-0.64, 7.306, 13.801], [-0.018, 2.361, 13.803], [-7.742, 3.914, 13.807], [-0.336, 4.825, 13.81], [-3.393, 9.47, 13.819], [-2.02, 8.384, 15.633], [-2.327, 10.864, 15.627], [0.75, 6.23, 15.62], [0.448, 8.7, 15.601], [-3.874, 3.142, 15.6], [-4.188, 5.602, 15.61], [-4.494, 8.071, 15.606], [3.227, 6.534, 15.623], [-1.102, 0.975, 15.617], [-1.409, 3.444, 15.622], [-1.715, 5.912, 15.637], [-6.655, 5.297, 15.628], [1.064, 3.757, 15.621], [-0.938, 9.778, 17.44], [-5.261, 4.218, 17.444], [1.834, 7.614, 17.438], [-2.489, 2.056, 17.44], [-2.798, 4.524, 17.443], [-3.107, 6.992, 17.445], [-3.412, 9.465, 17.446], [-7.735, 3.909, 17.45], [-0.018, 2.364, 17.446], [-0.324, 4.835, 17.45], [-0.63, 7.307, 17.448], [-5.572, 6.687, 17.441], [2.146, 5.146, 17.438], [-3.877, 3.137, 19.269], [-4.183, 5.604, 19.274], [-1.096, 0.973, 19.265], [-1.407, 3.446, 19.265], [-1.713, 5.914, 19.27], [-2.021, 8.385, 19.26], [-2.331, 10.858, 19.269], [-6.648, 5.297, 19.269], [1.066, 3.757, 19.265], [0.759, 6.226, 19.273], [0.45, 8.692, 19.266], [-4.495, 8.075, 19.264], [3.223, 6.534, 19.27], [-2.796, 4.521, 21.099], [-3.094, 6.993, 21.087], [-0.013, 2.367, 21.077], [-0.327, 4.838, 21.096], [-0.627, 7.304, 21.095], [-0.942, 9.772, 21.083], [-5.263, 4.215, 21.112], [-5.569, 6.684, 21.089], [2.141, 5.149, 21.099], [1.843, 7.616, 21.106], [-2.482, 2.05, 21.082], [-3.415, 9.466, 21.076], [-7.732, 3.914, 21.1]]}, "structure_relaxed_in_r2scan": {"lattice_angstrom": [[4.013, 8.027, 0.0], [-8.027, 4.013, 0.0], [0.431, 2.049, 36.708]], "species": ["Cu", "Cu", "Cu", "Cu", "Cu", "Cu", "Cu", "Cu", "Cu", "Cu", "Cu", "Cu", "Cu", "Cu", "Cu", "Cu", "Cu", "Cu", "Cu", "Cu", "Cu", "Cu", "Cu", "Cu", "Cu", "Cu", "Cu", "Ge", "Cu", "Ge", "Ge", "Ge", "Ge", "Ge", "Ge", "Ge", "Ge", "Ge", "Ge", "Ge", "Ge", "Ge", "Ge", "Ge", "Ge", "Ge", "Ge", "Ge", "Ge", "Ge", "Ge", "Ge", "Ge", "Ge", "Ge", "Ge", "Ge", "Ge", "Ge", "Ge", "Ge", "Ge", "Ge", "Ge", "Ge", "Ge", "Ge", "Ge", "Ge", "Ge", "Ge", "Ge", "Ge", "Ge", "Ge", "Ge", "Ge", "Ge", "Ge", "Ge", "Ge", "Ge", "Ge", "Ge", "Ge", "Ge", "Ge", "Ge", "Ge", "Ge", "Ge", "Ge", "Ge", "Ge", "Ge", "Ge", "Ge", "Ge", "Ge", "Ge", "Ge", "Ge", "Ge", "Cu", "Cu", "Cu", "Cu", "Cu", "Cu", "Cu", "Cu", "Cu", "Cu", "Cu", "Cu", "Cu", "Cu", "Cu", "Cu", "Cu", "Cu", "Cu", "Cu", "Cu", "Cu", "Cu", "Cu", "Cu", "Cu", "Cu", "Cu", "Cu", "Cu", "Cu", "Cu", "Cu", "Cu", "Cu", "Cu", "Cu", "Cu", "Cu", "Cu", "Cu", "Cu", "Cu", "Cu", "Cu", "Cu", "Cu", "Cu", "Cu", "Cu", "Cu", "Cu", "Cu", "Cu", "Cu", "Cu", "Cu", "Cu", "Cu", "Cu", "Cu", "Cu", "Cu", "Cu", "Cu", "Cu", "Cu", "Cu", "Cu", "Cu", "Cu", "Cu", "Cu", "Cu", "Cu", "Cu", "Cu", "Cu", "Cu", "Cu"], "cartesian_positions_angstrom": [[-2.449, 6.345, -13.816], [-4.921, 6.025, -13.817], [-1.839, 1.392, -13.812], [0.634, 1.708, -13.818], [-0.287, 9.087, -13.804], [-5.213, 8.505, -13.79], [0.021, 6.659, -13.793], [-2.769, 8.794, -13.796], [-2.139, 3.867, -13.782], [-4.594, 3.562, -13.786], [2.501, 6.975, -13.788], [-3.074, 11.294, -13.797], [0.328, 4.185, -13.766], [-1.656, 10.177, -12.049], [1.395, 5.589, -11.993], [-3.836, 7.42, -11.986], [-3.543, 4.951, -11.962], [-1.057, 5.266, -11.969], [-0.722, 2.801, -11.979], [-6.299, 7.128, -11.989], [-3.22, 2.48, -11.979], [-0.462, 0.349, -11.975], [-4.129, 9.911, -11.928], [-6.008, 4.616, -11.968], [1.087, 8.021, -11.931], [-1.372, 7.688, -11.916], [-0.302, 9.198, -10.199], [-5.029, 6.068, -10.087], [0.591, 1.716, -10.172], [-2.325, 6.041, -10.012], [-1.889, 1.964, -9.988], [2.518, 6.046, -9.925], [-2.691, 10.088, -9.899], [-5.895, 7.995, -8.601], [-6.079, 4.096, -8.611], [-2.053, 8.031, -8.549], [2.063, 8.016, -8.506], [-2.022, 4.006, -8.558], [0.041, 4.022, -7.182], [0.004, 8.004, -7.136], [-4.049, 3.982, -7.139], [-4.002, 8.021, -7.026], [0.017, 0.076, -7.04], [-0.008, 10.015, -5.697], [-4.016, 5.982, -5.676], [-4.001, 10.063, -5.667], [0.004, 2.072, -5.666], [0.008, 6.004, -5.702], [2.007, 6.02, -4.257], [-2.007, 2.007, -4.257], [-2.007, 6.02, -4.257], [-2.007, 10.033, -4.257], [-6.02, 6.02, -4.257], [2.007, 8.027, -2.838], [-2.007, 4.013, -2.838], [-2.007, 8.027, -2.838], [-6.02, 4.013, -2.838], [-6.02, 8.027, -2.838], [-4.013, 8.027, -1.419], [0.0, 0.0, -1.419], [0.0, 4.013, -1.419], [0.0, 8.027, -1.419], [-4.013, 4.013, -1.419], [-4.013, 10.033, 0.0], [0.0, 2.007, 0.0], [0.0, 6.02, 0.0], [0.0, 10.033, 0.0], [-4.013, 6.02, 0.0], [-2.007, 6.02, 1.419], [-2.007, 10.033, 1.419], [-6.02, 6.02, 1.419], [2.007, 6.02, 1.419], [-2.007, 2.007, 1.419], [-2.007, 8.027, 2.838], [-6.02, 4.013, 2.838], [-6.02, 8.027, 2.838], [2.007, 8.027, 2.838], [-2.007, 4.013, 2.838], [0.0, 4.013, 4.257], [0.0, 8.027, 4.257], [-4.013, 4.013, 4.257], [-4.013, 8.027, 4.257], [0.0, 0.0, 4.257], [0.038, 6.022, 5.678], [-0.001, 10.028, 5.717], [-4.07, 6.028, 5.67], [-3.98, 10.021, 5.687], [-0.058, 2.005, 5.659], [-2.022, 6.054, 7.005], [-6.12, 6.048, 7.068], [2.063, 5.988, 7.122], [-2.002, 10.005, 7.163], [-2.01, 2.006, 7.174], [-6.055, 4.057, 8.505], [-1.961, 4.126, 8.524], [2.082, 7.974, 8.614], [-2.04, 7.939, 8.604], [1.932, 3.984, 8.6], [-4.027, 4.36, 9.862], [-4.127, 7.13, 9.906], [-0.012, 7.504, 9.967], [-0.05, 4.66, 10.048], [-3.909, 11.915, 10.118], [-2.564, 2.034, 10.143], [-3.454, 9.461, 10.221], [-1.992, 8.362, 11.947], [-1.364, 3.449, 11.895], [-4.2, 5.647, 11.922], [-6.697, 5.286, 11.931], [-1.104, 1.014, 11.932], [-2.326, 10.832, 11.961], [0.74, 6.214, 11.926], [3.209, 6.526, 11.984], [-3.87, 3.154, 11.941], [-1.713, 5.902, 11.974], [0.441, 8.726, 11.982], [1.097, 3.733, 11.996], [-4.484, 8.102, 12.07], [-5.269, 4.223, 13.754], [-2.471, 2.074, 13.76], [-0.945, 9.791, 13.786], [1.835, 7.613, 13.769], [-5.591, 6.669, 13.786], [-2.788, 4.537, 13.776], [-3.087, 6.987, 13.803], [2.136, 5.167, 13.793], [-0.636, 7.308, 13.796], [-0.016, 2.366, 13.81], [-7.74, 3.917, 13.798], [-0.329, 4.826, 13.799], [-3.385, 9.471, 13.83], [-2.014, 8.384, 15.632], [-2.324, 10.872, 15.622], [0.751, 6.226, 15.619], [0.453, 8.704, 15.601], [-3.87, 3.144, 15.598], [-4.189, 5.607, 15.604], [-4.496, 8.074, 15.61], [3.229, 6.539, 15.62], [-1.103, 0.976, 15.611], [-1.411, 3.451, 15.617], [-1.709, 5.916, 15.633], [-6.651, 5.294, 15.625], [1.069, 3.758, 15.626], [-0.937, 9.78, 17.43], [-5.256, 4.22, 17.445], [1.836, 7.617, 17.436], [-2.484, 2.06, 17.436], [-2.799, 4.529, 17.44], [-3.105, 6.994, 17.438], [-3.411, 9.47, 17.436], [-7.735, 3.914, 17.448], [-0.017, 2.363, 17.44], [-0.324, 4.837, 17.451], [-0.624, 7.308, 17.45], [-5.572, 6.686, 17.438], [2.146, 5.153, 17.437], [-3.872, 3.138, 19.267], [-4.179, 5.608, 19.272], [-1.097, 0.972, 19.261], [-1.406, 3.449, 19.256], [-1.71, 5.918, 19.268], [-2.018, 8.387, 19.248], [-2.329, 10.861, 19.261], [-6.647, 5.3, 19.266], [1.067, 3.761, 19.26], [0.762, 6.228, 19.277], [0.449, 8.698, 19.263], [-4.495, 8.077, 19.252], [3.226, 6.538, 19.267], [-2.793, 4.521, 21.091], [-3.093, 6.998, 21.081], [-0.016, 2.37, 21.064], [-0.325, 4.844, 21.091], [-0.626, 7.311, 21.092], [-0.945, 9.777, 21.077], [-5.26, 4.219, 21.102], [-5.566, 6.688, 21.083], [2.147, 5.154, 21.094], [1.841, 7.617, 21.103], [-2.476, 2.051, 21.082], [-3.412, 9.464, 21.066], [-7.73, 3.916, 21.089]]}}, {"contact_face": "(111)", "contact_strains_percent": [0.4, -3.4], "area_angstrom2": 80.5, "formula": "Cu108Ge75", "electron_barrier_eV": 0.57, "hole_barrier_eV": 0.09, "interface_energy_J_per_m2": 1.11, "k_mesh": [4, 4, 1], "largest_force_eV_per_angstrom": 0.033, "relaxation_settled": true, "thickest_mixed_layer_angstrom": 0.1, "contact_atoms": 108, "contact_atoms_over_3.6_angstrom_from_the_semiconductors": 75, "structure_from_the_learned_potential": {"lattice_angstrom": [[4.013, 8.027, 0.0], [-8.027, 4.013, 0.0], [3.697, -0.278, 36.582]], "species": ["Cu", "Cu", "Cu", "Cu", "Cu", "Cu", "Cu", "Cu", "Cu", "Cu", "Cu", "Cu", "Cu", "Cu", "Cu", "Cu", "Cu", "Cu", "Cu", "Cu", "Cu", "Cu", "Cu", "Cu", "Cu", "Cu", "Cu", "Cu", "Cu", "Cu", "Ge", "Ge", "Ge", "Cu", "Cu", "Ge", "Ge", "Ge", "Ge", "Ge", "Ge", "Ge", "Ge", "Ge", "Ge", "Ge", "Ge", "Ge", "Ge", "Ge", "Ge", "Ge", "Ge", "Ge", "Ge", "Ge", "Ge", "Ge", "Ge", "Ge", "Ge", "Ge", "Ge", "Ge", "Ge", "Ge", "Ge", "Ge", "Ge", "Ge", "Ge", "Ge", "Ge", "Ge", "Ge", "Ge", "Ge", "Ge", "Ge", "Ge", "Ge", "Ge", "Ge", "Ge", "Ge", "Ge", "Ge", "Ge", "Ge", "Ge", "Ge", "Ge", "Ge", "Ge", "Ge", "Ge", "Ge", "Ge", "Ge", "Ge", "Ge", "Ge", "Ge", "Ge", "Cu", "Ge", "Ge", "Ge", "Cu", "Cu", "Cu", "Cu", "Cu", "Cu", "Cu", "Cu", "Cu", "Cu", "Cu", "Cu", "Cu", "Cu", "Cu", "Cu", "Cu", "Cu", "Cu", "Cu", "Cu", "Cu", "Cu", "Cu", "Cu", "Cu", "Cu", "Cu", "Cu", "Cu", "Cu", "Cu", "Cu", "Cu", "Cu", "Cu", "Cu", "Cu", "Cu", "Cu", "Cu", "Cu", "Cu", "Cu", "Cu", "Cu", "Cu", "Cu", "Cu", "Cu", "Cu", "Cu", "Cu", "Cu", "Cu", "Cu", "Cu", "Cu", "Cu", "Cu", "Cu", "Cu", "Cu", "Cu", "Cu", "Cu", "Cu", "Cu", "Cu", "Cu", "Cu", "Cu", "Cu", "Cu", "Cu"], "cartesian_positions_angstrom": [[0.25, 2.079, -14.189], [-5.352, 6.895, -14.195], [-4.83, 9.318, -14.162], [-3.495, 5.278, -14.17], [-2.948, 7.71, -14.171], [-1.064, 6.101, -14.174], [0.802, 4.494, -14.156], [-1.618, 3.699, -14.142], [-2.444, 10.116, -14.124], [-2.175, 1.281, -14.118], [-5.909, 4.489, -14.11], [1.312, 6.913, -14.112], [-4.044, 2.894, -14.084], [3.716, 7.721, -14.071], [-0.553, 8.511, -14.066], [-2.506, 6.311, -12.177], [1.266, 3.11, -12.15], [-4.37, 7.932, -12.134], [-1.129, 2.299, -12.124], [-4.874, 5.511, -12.082], [1.769, 5.521, -12.078], [-0.6, 4.715, -12.073], [-3.862, 10.348, -12.02], [-7.307, 4.737, -12.006], [-5.459, 3.095, -11.992], [-3.031, 3.9, -12.015], [-1.977, 8.731, -12.018], [0.414, 9.54, -11.968], [-0.102, 7.116, -11.99], [2.285, 7.928, -11.96], [-1.382, 5.996, -10.072], [-6.044, 5.901, -10.01], [-2.238, 2.015, -10.028], [-0.046, 3.231, -10.068], [-3.743, 6.602, -10.073], [2.776, 6.108, -9.956], [-2.548, 10.079, -9.94], [-5.944, 8.075, -8.642], [-2.03, 8.017, -8.633], [2.063, 8.059, -8.575], [-2.021, 4.07, -8.587], [-6.077, 3.991, -8.478], [0.025, 4.026, -7.156], [0.008, 8.012, -7.183], [-3.993, 7.966, -7.098], [-4.027, 3.996, -7.111], [3.987, 8.082, -7.041], [0.006, 10.002, -5.703], [-4.017, 5.987, -5.667], [-4.017, 10.027, -5.69], [0.008, 2.057, -5.665], [-0.001, 6.032, -5.709], [2.007, 6.02, -4.257], [-2.007, 2.007, -4.257], [-2.007, 6.02, -4.257], [-2.007, 10.033, -4.257], [-6.02, 6.02, -4.257], [2.007, 8.027, -2.838], [-2.007, 4.013, -2.838], [-2.007, 8.027, -2.838], [-6.02, 4.013, -2.838], [-6.02, 8.027, -2.838], [-4.013, 8.027, -1.419], [0.0, 0.0, -1.419], [0.0, 4.013, -1.419], [0.0, 8.027, -1.419], [-4.013, 4.013, -1.419], [-4.013, 10.033, 0.0], [0.0, 2.007, 0.0], [0.0, 6.02, 0.0], [0.0, 10.033, 0.0], [-4.013, 6.02, 0.0], [-2.007, 6.02, 1.419], [-2.007, 10.033, 1.419], [-6.02, 6.02, 1.419], [2.007, 6.02, 1.419], [-2.007, 2.007, 1.419], [-2.007, 8.027, 2.838], [-6.02, 4.013, 2.838], [-6.02, 8.027, 2.838], [2.007, 8.027, 2.838], [-2.007, 4.013, 2.838], [0.0, 4.013, 4.257], [0.0, 8.027, 4.257], [-4.013, 4.013, 4.257], [-4.013, 8.027, 4.257], [0.0, 0.0, 4.257], [0.002, 6.016, 5.728], [-0.048, 10.037, 5.65], [-3.937, 6.018, 5.698], [-4.119, 10.028, 5.691], [0.046, 2.01, 5.667], [-2.019, 1.994, 6.999], [-2.093, 10.037, 7.033], [-5.94, 6.02, 7.08], [1.947, 5.997, 7.242], [-1.967, 6.014, 7.23], [-6.037, 3.992, 8.463], [1.993, 8.115, 8.555], [-1.947, 3.878, 8.593], [-1.962, 8.127, 8.59], [-6.016, 7.927, 8.642], [-4.1, 3.47, 9.894], [0.03, 0.424, 9.895], [-2.924, 5.768, 9.993], [0.008, 3.134, 9.977], [0.039, 8.727, 9.973], [-3.969, 8.052, 10.044], [-6.125, 3.888, 11.937], [-2.683, 9.484, 11.96], [-4.258, 2.245, 11.975], [3.54, 7.141, 11.963], [-3.74, 4.654, 12.026], [-1.816, 3.113, 12.034], [-1.302, 5.495, 12.01], [-5.565, 6.332, 12.042], [0.063, 1.542, 12.025], [1.645, 8.704, 12.034], [1.104, 6.326, 12.05], [-0.778, 7.869, 12.065], [-3.188, 7.055, 12.089], [-5.052, 8.766, 12.088], [0.582, 3.956, 12.123], [-1.647, 10.531, 14.035], [-5.132, 4.92, 14.086], [-7.514, 4.132, 14.09], [-3.253, 3.299, 14.098], [-1.371, 1.714, 14.101], [2.128, 7.334, 14.091], [-2.724, 5.707, 14.113], [-2.182, 8.131, 14.107], [1.039, 2.524, 14.136], [-0.315, 6.514, 14.117], [-4.035, 9.759, 14.116], [0.232, 8.933, 14.121], [1.577, 4.941, 14.139], [-0.854, 4.118, 14.154], [-4.593, 7.335, 14.148], [-4.136, 5.947, 16.197], [-4.667, 3.538, 16.165], [-1.18, 9.165, 16.178], [-1.721, 6.751, 16.188], [-6.002, 7.563, 16.219], [-6.532, 5.152, 16.202], [-3.041, 10.773, 16.176], [-3.586, 8.364, 16.194], [0.154, 5.15, 16.205], [-0.384, 2.739, 16.213], [3.108, 8.362, 16.183], [2.574, 5.959, 16.198], [-2.265, 4.342, 16.207], [-2.784, 1.938, 16.201], [0.701, 7.555, 16.176], [-5.545, 6.177, 18.291], [-6.074, 3.767, 18.276], [-2.585, 9.389, 18.269], [-3.13, 6.976, 18.265], [0.612, 3.769, 18.293], [0.078, 1.363, 18.296], [-4.455, 10.996, 18.273], [-4.994, 8.588, 18.277], [-1.259, 5.371, 18.273], [-1.8, 2.964, 18.299], [1.695, 8.585, 18.273], [1.161, 6.179, 18.269], [-3.676, 4.566, 18.276], [-4.202, 2.166, 18.278], [-0.713, 7.781, 18.253], [1.068, 2.39, 20.389], [-7.491, 3.995, 20.381], [-3.989, 9.612, 20.352], [-4.537, 7.206, 20.349], [-0.805, 3.987, 20.368], [-1.334, 1.585, 20.398], [2.163, 7.209, 20.357], [1.621, 4.795, 20.349], [-2.668, 5.589, 20.343], [-3.217, 3.193, 20.388], [0.278, 8.808, 20.343], [-0.248, 6.397, 20.334], [-5.09, 4.79, 20.363], [-1.599, 10.421, 20.379], [-2.124, 8.003, 20.333]]}, "structure_relaxed_in_r2scan": {"lattice_angstrom": [[4.013, 8.027, 0.0], [-8.027, 4.013, 0.0], [3.695, -0.209, 36.576]], "species": ["Cu", "Cu", "Cu", "Cu", "Cu", "Cu", "Cu", "Cu", "Cu", "Cu", "Cu", "Cu", "Cu", "Cu", "Cu", "Cu", "Cu", "Cu", "Cu", "Cu", "Cu", "Cu", "Cu", "Cu", "Cu", "Cu", "Cu", "Cu", "Cu", "Cu", "Ge", "Ge", "Ge", "Cu", "Cu", "Ge", "Ge", "Ge", "Ge", "Ge", "Ge", "Ge", "Ge", "Ge", "Ge", "Ge", "Ge", "Ge", "Ge", "Ge", "Ge", "Ge", "Ge", "Ge", "Ge", "Ge", "Ge", "Ge", "Ge", "Ge", "Ge", "Ge", "Ge", "Ge", "Ge", "Ge", "Ge", "Ge", "Ge", "Ge", "Ge", "Ge", "Ge", "Ge", "Ge", "Ge", "Ge", "Ge", "Ge", "Ge", "Ge", "Ge", "Ge", "Ge", "Ge", "Ge", "Ge", "Ge", "Ge", "Ge", "Ge", "Ge", "Ge", "Ge", "Ge", "Ge", "Ge", "Ge", "Ge", "Ge", "Ge", "Ge", "Ge", "Ge", "Cu", "Ge", "Ge", "Ge", "Cu", "Cu", "Cu", "Cu", "Cu", "Cu", "Cu", "Cu", "Cu", "Cu", "Cu", "Cu", "Cu", "Cu", "Cu", "Cu", "Cu", "Cu", "Cu", "Cu", "Cu", "Cu", "Cu", "Cu", "Cu", "Cu", "Cu", "Cu", "Cu", "Cu", "Cu", "Cu", "Cu", "Cu", "Cu", "Cu", "Cu", "Cu", "Cu", "Cu", "Cu", "Cu", "Cu", "Cu", "Cu", "Cu", "Cu", "Cu", "Cu", "Cu", "Cu", "Cu", "Cu", "Cu", "Cu", "Cu", "Cu", "Cu", "Cu", "Cu", "Cu", "Cu", "Cu", "Cu", "Cu", "Cu", "Cu", "Cu", "Cu", "Cu", "Cu", "Cu", "Cu", "Cu", "Cu"], "cartesian_positions_angstrom": [[0.246, 2.064, -14.193], [-5.356, 6.883, -14.184], [-4.84, 9.298, -14.148], [-3.497, 5.264, -14.167], [-2.954, 7.701, -14.164], [-1.073, 6.089, -14.181], [0.797, 4.48, -14.146], [-1.627, 3.68, -14.138], [-2.451, 10.101, -14.111], [-2.178, 1.26, -14.121], [-5.914, 4.471, -14.097], [1.302, 6.898, -14.11], [-4.05, 2.879, -14.087], [3.713, 7.707, -14.081], [-0.561, 8.496, -14.068], [-2.511, 6.312, -12.18], [1.265, 3.106, -12.147], [-4.375, 7.922, -12.104], [-1.122, 2.285, -12.124], [-4.871, 5.5, -12.078], [1.761, 5.513, -12.059], [-0.616, 4.709, -12.08], [-3.862, 10.342, -12.024], [-7.312, 4.728, -11.989], [-5.452, 3.09, -11.962], [-3.025, 3.893, -11.997], [-1.983, 8.732, -11.997], [0.418, 9.528, -11.984], [-0.109, 7.111, -11.996], [2.289, 7.919, -11.951], [-1.345, 6.008, -10.066], [-6.056, 5.926, -10.019], [-2.28, 2.007, -10.04], [-0.066, 3.255, -10.066], [-3.726, 6.546, -10.046], [2.782, 6.107, -9.941], [-2.583, 10.074, -9.92], [-5.95, 8.084, -8.62], [-2.036, 8.02, -8.61], [2.055, 8.058, -8.559], [-2.032, 4.07, -8.585], [-6.075, 3.997, -8.486], [0.016, 4.039, -7.132], [0.001, 8.018, -7.162], [-4.0, 7.979, -7.082], [-4.032, 3.999, -7.1], [3.99, 8.086, -7.038], [0.01, 10.007, -5.696], [-4.017, 5.993, -5.662], [-4.016, 10.035, -5.686], [0.01, 2.056, -5.659], [-0.006, 6.041, -5.695], [2.007, 6.02, -4.257], [-2.007, 2.007, -4.257], [-2.007, 6.02, -4.257], [-2.007, 10.033, -4.257], [-6.02, 6.02, -4.257], [2.007, 8.027, -2.838], [-2.007, 4.013, -2.838], [-2.007, 8.027, -2.838], [-6.02, 4.013, -2.838], [-6.02, 8.027, -2.838], [-4.013, 8.027, -1.419], [0.0, 0.0, -1.419], [0.0, 4.013, -1.419], [0.0, 8.027, -1.419], [-4.013, 4.013, -1.419], [-4.013, 10.033, 0.0], [0.0, 2.007, 0.0], [0.0, 6.02, 0.0], [0.0, 10.033, 0.0], [-4.013, 6.02, 0.0], [-2.007, 6.02, 1.419], [-2.007, 10.033, 1.419], [-6.02, 6.02, 1.419], [2.007, 6.02, 1.419], [-2.007, 2.007, 1.419], [-2.007, 8.027, 2.838], [-6.02, 4.013, 2.838], [-6.02, 8.027, 2.838], [2.007, 8.027, 2.838], [-2.007, 4.013, 2.838], [0.0, 4.013, 4.257], [0.0, 8.027, 4.257], [-4.013, 4.013, 4.257], [-4.013, 8.027, 4.257], [0.0, 0.0, 4.257], [0.008, 6.014, 5.717], [-0.045, 10.036, 5.65], [-3.947, 6.017, 5.691], [-4.107, 10.027, 5.685], [0.042, 2.007, 5.664], [-2.017, 1.98, 6.99], [-2.087, 10.032, 7.028], [-5.945, 6.016, 7.07], [1.953, 5.993, 7.222], [-1.965, 6.007, 7.21], [-6.034, 3.99, 8.457], [1.99, 8.108, 8.548], [-1.94, 3.856, 8.58], [-1.966, 8.118, 8.579], [-6.022, 7.926, 8.626], [-4.089, 3.432, 9.878], [0.033, 0.433, 9.879], [-2.884, 5.764, 9.96], [0.014, 3.121, 9.971], [0.032, 8.74, 9.952], [-3.974, 8.057, 10.039], [-6.122, 3.88, 11.936], [-2.675, 9.475, 11.953], [-4.262, 2.239, 11.986], [3.536, 7.136, 11.956], [-3.734, 4.652, 12.006], [-1.817, 3.103, 12.026], [-1.298, 5.49, 12.011], [-5.572, 6.326, 12.049], [0.063, 1.529, 12.023], [1.644, 8.696, 12.018], [1.107, 6.314, 12.042], [-0.769, 7.86, 12.052], [-3.188, 7.037, 12.07], [-5.048, 8.763, 12.075], [0.583, 3.949, 12.117], [-1.65, 10.525, 14.052], [-5.128, 4.911, 14.087], [-7.51, 4.13, 14.083], [-3.245, 3.301, 14.09], [-1.372, 1.706, 14.1], [2.125, 7.331, 14.086], [-2.727, 5.704, 14.102], [-2.182, 8.124, 14.097], [1.041, 2.518, 14.133], [-0.311, 6.513, 14.112], [-4.035, 9.756, 14.108], [0.233, 8.934, 14.115], [1.579, 4.936, 14.127], [-0.855, 4.115, 14.146], [-4.592, 7.331, 14.143], [-4.137, 5.947, 16.19], [-4.668, 3.54, 16.169], [-1.185, 9.165, 16.179], [-1.726, 6.752, 16.182], [-6.006, 7.567, 16.214], [-6.531, 5.154, 16.197], [-3.049, 10.777, 16.17], [-3.591, 8.367, 16.189], [0.15, 5.151, 16.194], [-0.384, 2.74, 16.204], [3.106, 8.365, 16.184], [2.57, 5.961, 16.193], [-2.264, 4.347, 16.203], [-2.788, 1.943, 16.191], [0.696, 7.558, 16.169], [-5.541, 6.189, 18.285], [-6.078, 3.778, 18.273], [-2.594, 9.4, 18.262], [-3.132, 6.984, 18.264], [0.609, 3.78, 18.291], [0.077, 1.375, 18.294], [-4.46, 11.008, 18.272], [-4.996, 8.601, 18.272], [-1.259, 5.384, 18.268], [-1.798, 2.972, 18.292], [1.688, 8.597, 18.27], [1.155, 6.188, 18.262], [-3.676, 4.576, 18.274], [-4.207, 2.177, 18.275], [-0.716, 7.794, 18.257], [1.066, 2.413, 20.384], [-7.498, 4.018, 20.376], [-3.995, 9.636, 20.353], [-4.54, 7.231, 20.347], [-0.809, 4.012, 20.368], [-1.342, 1.608, 20.395], [2.153, 7.233, 20.349], [1.617, 4.817, 20.349], [-2.668, 5.614, 20.344], [-3.216, 3.218, 20.382], [0.271, 8.837, 20.346], [-0.252, 6.422, 20.336], [-5.093, 4.813, 20.356], [-1.606, 10.443, 20.375], [-2.128, 8.028, 20.33]]}}, {"contact_face": "(100)", "contact_strains_percent": [0.4, 0.4], "area_angstrom2": 64.4, "formula": "Cu83Ge58", "electron_barrier_eV": 0.52, "hole_barrier_eV": 0.13, "interface_energy_J_per_m2": 1.26, "k_mesh": [4, 4, 1], "largest_force_eV_per_angstrom": 0.037, "relaxation_settled": true, "thickest_mixed_layer_angstrom": 0.1, "contact_atoms": 83, "contact_atoms_over_3.6_angstrom_from_the_semiconductors": 58, "structure_from_the_learned_potential": {"lattice_angstrom": [[8.027, 0.0, 0.0], [0.0, 8.027, 0.0], [-3.078, 2.974, 35.186]], "species": ["Cu", "Cu", "Cu", "Cu", "Cu", "Cu", "Cu", "Cu", "Cu", "Cu", "Cu", "Cu", "Cu", "Cu", "Cu", "Cu", "Cu", "Cu", "Cu", "Cu", "Ge", "Ge", "Ge", "Ge", "Cu", "Cu", "Ge", "Ge", "Ge", "Ge", "Ge", "Ge", "Ge", "Ge", "Ge", "Ge", "Ge", "Ge", "Ge", "Ge", "Ge", "Ge", "Ge", "Ge", "Ge", "Ge", "Ge", "Ge", "Ge", "Ge", "Ge", "Ge", "Ge", "Ge", "Ge", "Ge", "Ge", "Ge", "Ge", "Ge", "Ge", "Ge", "Ge", "Ge", "Ge", "Ge", "Ge", "Ge", "Ge", "Ge", "Ge", "Ge", "Ge", "Ge", "Ge", "Ge", "Ge", "Ge", "Ge", "Ge", "Cu", "Cu", "Cu", "Cu", "Cu", "Cu", "Cu", "Cu", "Cu", "Cu", "Cu", "Cu", "Cu", "Cu", "Cu", "Cu", "Cu", "Cu", "Cu", "Cu", "Cu", "Cu", "Cu", "Cu", "Cu", "Cu", "Cu", "Cu", "Cu", "Cu", "Cu", "Cu", "Cu", "Cu", "Cu", "Cu", "Cu", "Cu", "Cu", "Cu", "Cu", "Cu", "Cu", "Cu", "Cu", "Cu", "Cu", "Cu", "Cu", "Cu", "Cu", "Cu", "Cu", "Cu", "Cu", "Cu", "Cu", "Cu", "Cu", "Cu", "Cu"], "cartesian_positions_angstrom": [[5.607, 1.22, -12.588], [2.409, 2.797, -12.588], [1.594, 5.234, -12.588], [6.422, 6.81, -12.588], [0.801, 7.63, -12.585], [4.814, 3.617, -12.585], [7.216, 4.415, -12.585], [3.202, 0.401, -12.586], [8.022, 2.009, -12.557], [4.009, 6.022, -12.557], [4.009, 2.01, -10.807], [8.023, 6.023, -10.806], [7.21, 0.407, -10.798], [3.198, 4.42, -10.798], [0.805, 3.61, -10.798], [4.818, 7.623, -10.798], [1.58, 1.16, -10.754], [6.438, 2.858, -10.757], [2.424, 6.87, -10.756], [5.594, 5.174, -10.754], [2.483, 2.759, -9.019], [6.496, 6.773, -9.019], [5.537, 1.265, -9.021], [1.524, 5.278, -9.021], [8.021, 2.005, -8.96], [4.008, 6.019, -8.96], [6.023, 4.016, -8.57], [2.009, 8.03, -8.57], [3.945, 3.923, -7.187], [0.073, 4.108, -7.188], [4.086, 0.094, -7.188], [7.958, 7.936, -7.187], [4.013, 6.022, -5.752], [4.014, 2.01, -5.63], [0.001, 6.023, -5.63], [0.0, 2.008, -5.752], [6.02, 2.007, -4.257], [6.02, 6.02, -4.257], [2.007, 2.007, -4.257], [2.007, 6.02, -4.257], [6.02, 4.013, -2.838], [6.02, 8.027, -2.838], [2.007, 4.013, -2.838], [2.007, 8.027, -2.838], [0.0, 0.0, -1.419], [0.0, 4.013, -1.419], [4.013, 0.0, -1.419], [4.013, 4.013, -1.419], [0.0, 2.007, 0.0], [0.0, 6.02, 0.0], [4.013, 2.007, 0.0], [4.013, 6.02, 0.0], [2.007, 6.02, 1.419], [2.007, 2.007, 1.419], [6.02, 6.02, 1.419], [6.02, 2.007, 1.419], [2.007, 8.027, 2.838], [2.007, 4.013, 2.838], [6.02, 8.027, 2.838], [6.02, 4.013, 2.838], [4.013, 4.013, 4.257], [4.013, 0.0, 4.257], [8.027, 4.013, 4.257], [8.027, 0.0, 4.257], [4.008, 6.024, 5.642], [4.017, 2.002, 5.738], [7.991, 6.01, 5.705], [8.053, 2.013, 5.666], [2.038, 6.012, 7.068], [6.094, 1.975, 7.115], [5.941, 6.002, 7.117], [1.966, 2.028, 7.176], [6.027, 3.977, 8.541], [6.053, 7.999, 8.575], [1.944, 7.974, 8.559], [2.052, 4.084, 8.63], [3.99, 0.27, 9.901], [8.011, 4.535, 9.928], [8.023, 7.431, 10.062], [4.123, 3.496, 10.091], [3.346, 5.866, 10.208], [3.381, 1.77, 11.768], [2.492, 4.188, 11.914], [0.884, 0.963, 11.891], [7.36, 5.797, 11.903], [6.539, 0.186, 11.924], [4.937, 4.992, 11.939], [5.765, 2.596, 11.935], [1.729, 6.612, 11.968], [0.109, 3.355, 11.972], [4.146, 7.355, 12.027], [1.748, 2.551, 13.646], [2.527, 0.209, 13.693], [4.949, 0.981, 13.696], [4.124, 3.36, 13.699], [5.767, 6.579, 13.709], [7.34, 1.777, 13.704], [6.533, 4.197, 13.71], [0.929, 4.98, 13.722], [0.124, 7.394, 13.729], [3.316, 5.776, 13.736], [7.354, 5.782, 15.498], [4.93, 4.979, 15.488], [2.527, 4.163, 15.489], [0.128, 3.371, 15.472], [6.548, 0.172, 15.497], [4.14, 7.398, 15.468], [1.73, 6.602, 15.495], [5.74, 2.581, 15.492], [3.339, 1.773, 15.487], [0.926, 0.982, 15.488], [5.738, 6.588, 17.26], [3.333, 5.789, 17.263], [0.93, 4.981, 17.267], [6.548, 4.18, 17.265], [4.94, 0.969, 17.268], [2.537, 0.17, 17.266], [0.127, 7.394, 17.271], [4.138, 3.378, 17.273], [1.728, 2.574, 17.268], [7.348, 1.778, 17.27], [4.14, 7.39, 19.048], [1.731, 6.59, 19.047], [7.348, 5.789, 19.044], [4.942, 4.985, 19.044], [3.336, 1.774, 19.048], [0.928, 0.971, 19.046], [6.546, 0.164, 19.045], [2.534, 4.179, 19.047], [0.127, 3.379, 19.049], [5.744, 2.577, 19.048], [2.531, 0.168, 20.823], [0.126, 7.394, 20.832], [5.746, 6.586, 20.832], [3.341, 5.785, 20.823], [1.732, 2.573, 20.832], [7.354, 1.772, 20.822], [4.943, 0.97, 20.819], [0.929, 4.984, 20.818], [6.544, 4.182, 20.822], [4.14, 3.381, 20.832]]}, "structure_relaxed_in_r2scan": {"lattice_angstrom": [[8.027, 0.0, 0.0], [0.0, 8.027, 0.0], [-3.092, 2.988, 35.34]], "species": ["Cu", "Cu", "Cu", "Cu", "Cu", "Cu", "Cu", "Cu", "Cu", "Cu", "Cu", "Cu", "Cu", "Cu", "Cu", "Cu", "Cu", "Cu", "Cu", "Cu", "Ge", "Ge", "Ge", "Ge", "Cu", "Cu", "Ge", "Ge", "Ge", "Ge", "Ge", "Ge", "Ge", "Ge", "Ge", "Ge", "Ge", "Ge", "Ge", "Ge", "Ge", "Ge", "Ge", "Ge", "Ge", "Ge", "Ge", "Ge", "Ge", "Ge", "Ge", "Ge", "Ge", "Ge", "Ge", "Ge", "Ge", "Ge", "Ge", "Ge", "Ge", "Ge", "Ge", "Ge", "Ge", "Ge", "Ge", "Ge", "Ge", "Ge", "Ge", "Ge", "Ge", "Ge", "Ge", "Ge", "Ge", "Ge", "Ge", "Ge", "Cu", "Cu", "Cu", "Cu", "Cu", "Cu", "Cu", "Cu", "Cu", "Cu", "Cu", "Cu", "Cu", "Cu", "Cu", "Cu", "Cu", "Cu", "Cu", "Cu", "Cu", "Cu", "Cu", "Cu", "Cu", "Cu", "Cu", "Cu", "Cu", "Cu", "Cu", "Cu", "Cu", "Cu", "Cu", "Cu", "Cu", "Cu", "Cu", "Cu", "Cu", "Cu", "Cu", "Cu", "Cu", "Cu", "Cu", "Cu", "Cu", "Cu", "Cu", "Cu", "Cu", "Cu", "Cu", "Cu", "Cu", "Cu", "Cu", "Cu", "Cu"], "cartesian_positions_angstrom": [[5.614, 1.22, -12.633], [2.416, 2.783, -12.631], [1.599, 5.236, -12.633], [6.43, 6.798, -12.631], [0.8, 7.625, -12.626], [4.811, 3.611, -12.63], [7.231, 4.4, -12.615], [3.22, 0.385, -12.617], [8.032, 2.002, -12.589], [4.016, 6.019, -12.589], [4.023, 2.0, -10.84], [8.033, 6.018, -10.838], [7.207, 0.396, -10.826], [3.191, 4.409, -10.828], [0.822, 3.608, -10.816], [4.838, 7.62, -10.812], [1.57, 1.148, -10.797], [6.452, 2.851, -10.792], [2.44, 6.865, -10.789], [5.58, 5.161, -10.798], [2.491, 2.721, -9.044], [6.495, 6.738, -9.041], [5.559, 1.265, -9.022], [1.538, 5.277, -9.026], [8.03, 1.996, -8.968], [4.01, 6.004, -8.964], [6.015, 4.013, -8.606], [2.001, 8.031, -8.605], [3.953, 3.929, -7.172], [0.049, 4.105, -7.17], [4.062, 0.095, -7.168], [7.967, 7.947, -7.171], [4.014, 6.023, -5.74], [4.012, 2.012, -5.627], [-0.001, 6.026, -5.63], [0.001, 2.011, -5.737], [6.02, 2.007, -4.257], [6.02, 6.02, -4.257], [2.007, 2.007, -4.257], [2.007, 6.02, -4.257], [6.02, 4.013, -2.838], [6.02, 8.027, -2.838], [2.007, 4.013, -2.838], [2.007, 8.027, -2.838], [0.0, 0.0, -1.419], [0.0, 4.013, -1.419], [4.013, 0.0, -1.419], [4.013, 4.013, -1.419], [0.0, 2.007, 0.0], [0.0, 6.02, 0.0], [4.013, 2.007, 0.0], [4.013, 6.02, 0.0], [2.007, 6.02, 1.419], [2.007, 2.007, 1.419], [6.02, 6.02, 1.419], [6.02, 2.007, 1.419], [2.007, 8.027, 2.838], [2.007, 4.013, 2.838], [6.02, 8.027, 2.838], [6.02, 4.013, 2.838], [4.013, 4.013, 4.257], [4.013, 0.0, 4.257], [8.027, 4.013, 4.257], [8.027, 0.0, 4.257], [4.011, 6.026, 5.628], [4.018, 2.0, 5.733], [7.997, 6.008, 5.706], [8.043, 2.015, 5.646], [2.045, 6.011, 7.057], [6.093, 1.983, 7.102], [5.944, 6.016, 7.103], [1.959, 2.032, 7.134], [6.009, 3.994, 8.518], [6.044, 8.009, 8.56], [1.934, 7.994, 8.516], [2.051, 4.066, 8.598], [3.969, 0.302, 9.874], [8.004, 4.563, 9.889], [8.032, 7.41, 10.022], [4.099, 3.448, 10.054], [3.385, 5.857, 10.175], [3.371, 1.769, 11.75], [2.514, 4.199, 11.895], [0.896, 0.958, 11.861], [7.357, 5.794, 11.882], [6.551, 0.192, 11.886], [4.941, 4.986, 11.915], [5.769, 2.593, 11.901], [1.739, 6.604, 11.913], [0.124, 3.354, 11.938], [4.156, 7.349, 11.989], [1.75, 2.548, 13.623], [2.533, 0.204, 13.672], [4.964, 0.972, 13.679], [4.128, 3.354, 13.68], [5.766, 6.578, 13.684], [7.341, 1.787, 13.686], [6.536, 4.198, 13.69], [0.951, 4.98, 13.704], [0.131, 7.385, 13.702], [3.318, 5.786, 13.721], [7.358, 5.782, 15.495], [4.936, 4.979, 15.484], [2.532, 4.162, 15.49], [0.131, 3.377, 15.477], [6.555, 0.168, 15.493], [4.144, 7.402, 15.475], [1.73, 6.603, 15.505], [5.74, 2.579, 15.498], [3.342, 1.772, 15.486], [0.93, 0.978, 15.477], [5.743, 6.584, 17.277], [3.337, 5.786, 17.288], [0.93, 4.986, 17.292], [6.549, 4.18, 17.291], [4.94, 0.974, 17.292], [2.537, 0.17, 17.293], [0.125, 7.4, 17.304], [4.137, 3.386, 17.305], [1.729, 2.568, 17.286], [7.353, 1.775, 17.293], [4.139, 7.389, 19.085], [1.732, 6.588, 19.1], [7.346, 5.796, 19.098], [4.943, 4.989, 19.106], [3.334, 1.782, 19.1], [0.929, 0.972, 19.106], [6.541, 0.168, 19.091], [2.531, 4.184, 19.093], [0.126, 3.38, 19.085], [5.744, 2.575, 19.096], [2.535, 0.165, 20.907], [0.12, 7.402, 20.915], [5.745, 6.592, 20.919], [3.336, 5.793, 20.907], [1.731, 2.576, 20.914], [7.348, 1.781, 20.9], [4.932, 0.973, 20.894], [0.919, 4.984, 20.895], [6.547, 4.178, 20.907], [4.135, 3.389, 20.913]]}}, {"contact_face": "(100)", "contact_strains_percent": [-1.6, -1.6], "area_angstrom2": 80.5, "formula": "Cu105Ge75", "electron_barrier_eV": 0.59, "hole_barrier_eV": 0.07, "interface_energy_J_per_m2": 1.2, "k_mesh": [4, 4, 1], "largest_force_eV_per_angstrom": 0.03, "relaxation_settled": true, "thickest_mixed_layer_angstrom": 0.0, "contact_atoms": 105, "contact_atoms_over_3.6_angstrom_from_the_semiconductors": 77, "structure_from_the_learned_potential": {"lattice_angstrom": [[4.013, 8.027, 0.0], [-8.027, 4.013, 0.0], [-0.738, -1.018, 36.501]], "species": ["Cu", "Cu", "Cu", "Cu", "Cu", "Cu", "Cu", "Cu", "Cu", "Cu", "Cu", "Cu", "Cu", "Cu", "Cu", "Cu", "Cu", "Cu", "Cu", "Cu", "Cu", "Cu", "Cu", "Cu", "Cu", "Ge", "Ge", "Ge", "Ge", "Ge", "Ge", "Ge", "Ge", "Ge", "Ge", "Ge", "Ge", "Ge", "Ge", "Ge", "Ge", "Ge", "Ge", "Ge", "Ge", "Ge", "Ge", "Ge", "Ge", "Ge", "Ge", "Ge", "Ge", "Ge", "Ge", "Ge", "Ge", "Ge", "Ge", "Ge", "Ge", "Ge", "Ge", "Ge", "Ge", "Ge", "Ge", "Ge", "Ge", "Ge", "Ge", "Ge", "Ge", "Ge", "Ge", "Ge", "Ge", "Ge", "Ge", "Ge", "Ge", "Ge", "Ge", "Ge", "Ge", "Ge", "Ge", "Ge", "Ge", "Ge", "Ge", "Ge", "Ge", "Ge", "Ge", "Ge", "Ge", "Ge", "Cu", "Ge", "Ge", "Cu", "Cu", "Cu", "Cu", "Cu", "Cu", "Cu", "Cu", "Cu", "Cu", "Cu", "Cu", "Cu", "Cu", "Cu", "Cu", "Cu", "Cu", "Cu", "Cu", "Cu", "Cu", "Cu", "Cu", "Cu", "Cu", "Cu", "Cu", "Cu", "Cu", "Cu", "Cu", "Cu", "Cu", "Cu", "Cu", "Cu", "Cu", "Cu", "Cu", "Cu", "Cu", "Cu", "Cu", "Cu", "Cu", "Cu", "Cu", "Cu", "Cu", "Cu", "Cu", "Cu", "Cu", "Cu", "Cu", "Cu", "Cu", "Cu", "Cu", "Cu", "Cu", "Cu", "Cu", "Cu", "Cu", "Cu", "Cu", "Cu", "Cu", "Cu", "Cu", "Cu", "Cu", "Cu", "Cu", "Cu", "Cu", "Cu"], "cartesian_positions_angstrom": [[-3.718, 10.52, -13.635], [-0.334, 9.613, -13.634], [-5.586, 3.72, -13.62], [-2.481, 8.388, -13.6], [-6.761, 5.897, -13.561], [-2.176, 2.805, -13.547], [-1.3, 6.21, -13.549], [-0.903, 0.62, -13.544], [0.866, 7.476, -13.534], [2.136, 5.288, -13.533], [-0.018, 4.045, -13.484], [-4.6, 7.189, -13.496], [-3.466, 4.92, -13.502], [1.376, 9.191, -11.771], [2.603, 6.961, -11.779], [-0.321, 2.261, -11.756], [0.288, 5.825, -11.739], [-5.13, 5.437, -11.74], [-2.942, 6.67, -11.731], [-0.901, 8.177, -11.717], [-7.139, 3.911, -11.718], [-4.172, 3.082, -11.675], [-1.89, 4.361, -11.673], [-3.918, 9.036, -11.66], [1.848, 3.721, -11.656], [-2.015, 10.042, -10.404], [-1.337, 6.045, -9.93], [-6.727, 6.007, -9.925], [1.628, 5.996, -9.81], [-1.591, 2.028, -9.787], [-6.096, 3.919, -8.7], [-1.92, 8.136, -8.7], [-1.924, 4.081, -8.496], [1.938, 3.954, -8.501], [2.015, 8.025, -8.434], [-4.05, 4.06, -7.228], [-3.967, 7.984, -7.226], [-3.974, 11.951, -7.079], [-0.029, 8.12, -7.084], [0.006, 4.021, -6.98], [-0.002, 10.123, -5.695], [-4.012, 6.02, -5.726], [-4.009, 9.948, -5.693], [0.004, 1.952, -5.662], [-0.001, 6.084, -5.661], [2.007, 6.02, -4.257], [-2.007, 2.007, -4.257], [-2.007, 6.02, -4.257], [-2.007, 10.033, -4.257], [-6.02, 6.02, -4.257], [2.007, 8.027, -2.838], [-2.007, 4.013, -2.838], [-2.007, 8.027, -2.838], [-6.02, 4.013, -2.838], [-6.02, 8.027, -2.838], [-4.013, 8.027, -1.419], [0.0, 0.0, -1.419], [0.0, 4.013, -1.419], [0.0, 8.027, -1.419], [-4.013, 4.013, -1.419], [-4.013, 10.033, 0.0], [0.0, 2.007, 0.0], [0.0, 6.02, 0.0], [0.0, 10.033, 0.0], [-4.013, 6.02, 0.0], [-2.007, 6.02, 1.419], [-2.007, 10.033, 1.419], [-6.02, 6.02, 1.419], [2.007, 6.02, 1.419], [-2.007, 2.007, 1.419], [-2.007, 8.027, 2.838], [-6.02, 4.013, 2.838], [-6.02, 8.027, 2.838], [2.007, 8.027, 2.838], [-2.007, 4.013, 2.838], [0.0, 4.013, 4.257], [0.0, 8.027, 4.257], [-4.013, 4.013, 4.257], [-4.013, 8.027, 4.257], [0.0, 0.0, 4.257], [-0.032, 6.019, 5.685], [0.046, 10.036, 5.693], [-4.04, 6.025, 5.703], [-4.056, 10.028, 5.666], [0.033, 2.002, 5.692], [-2.025, 10.019, 7.014], [1.962, 6.02, 7.118], [-2.039, 6.056, 7.119], [-1.934, 2.043, 7.146], [-6.03, 5.986, 7.192], [-1.985, 8.089, 8.512], [2.086, 8.026, 8.567], [1.944, 4.028, 8.616], [-2.053, 4.086, 8.612], [-5.998, 3.879, 8.587], [-4.011, 3.127, 9.936], [-4.009, 8.068, 9.936], [0.067, 8.309, 9.966], [0.906, 2.285, 10.202], [-3.963, 11.762, 10.078], [-0.151, 4.549, 10.123], [-3.784, 5.604, 10.246], [0.172, 6.431, 11.743], [-4.383, 9.616, 11.78], [-3.028, 1.812, 11.918], [2.31, 7.708, 11.948], [-0.767, 2.981, 11.969], [-1.97, 5.192, 11.98], [1.452, 4.259, 11.981], [-2.242, 10.772, 11.998], [-5.414, 6.099, 12.037], [-3.272, 7.312, 12.056], [-1.122, 8.537, 12.056], [-7.552, 4.876, 12.102], [-4.144, 4.008, 12.12], [1.87, 5.976, 13.714], [-0.281, 4.747, 13.781], [0.628, 8.095, 13.774], [-2.78, 9.053, 13.798], [-1.271, 1.338, 13.8], [-2.432, 3.485, 13.812], [-1.531, 6.867, 13.81], [-4.943, 7.857, 13.816], [-4.014, 11.187, 13.814], [0.936, 2.576, 13.84], [-0.615, 10.276, 13.844], [-5.859, 4.418, 13.876], [-3.687, 5.665, 13.877], [-4.478, 9.52, 15.636], [2.316, 7.65, 15.628], [0.175, 6.425, 15.617], [-1.063, 8.574, 15.636], [-2.314, 10.735, 15.662], [-7.577, 4.878, 15.635], [-0.758, 3.034, 15.638], [-2.925, 1.783, 15.643], [-4.144, 3.947, 15.651], [-5.396, 6.134, 15.662], [1.392, 4.287, 15.632], [-1.977, 5.188, 15.651], [-3.231, 7.37, 15.646], [-4.012, 11.214, 17.468], [-1.226, 1.332, 17.465], [0.633, 8.118, 17.467], [-0.601, 10.28, 17.467], [-5.858, 4.423, 17.456], [0.929, 2.57, 17.465], [-0.294, 4.728, 17.473], [-2.45, 3.488, 17.47], [-3.688, 5.653, 17.461], [-4.937, 7.822, 17.467], [1.856, 5.964, 17.469], [-1.525, 6.885, 17.461], [-2.768, 9.046, 17.471], [-7.552, 4.893, 19.292], [-0.759, 3.029, 19.314], [-2.909, 1.797, 19.297], [-4.152, 3.957, 19.283], [-5.392, 6.117, 19.283], [1.39, 4.259, 19.301], [0.164, 6.419, 19.298], [-1.993, 5.181, 19.295], [-3.232, 7.341, 19.278], [-4.473, 9.513, 19.283], [2.328, 7.665, 19.295], [-1.06, 8.582, 19.282], [-2.3, 10.756, 19.275], [0.948, 2.568, 21.145], [-0.305, 4.719, 21.157], [-2.462, 3.493, 21.143], [-3.703, 5.636, 21.121], [-4.934, 7.809, 21.1], [1.843, 5.958, 21.116], [0.652, 8.122, 21.114], [-1.537, 6.876, 21.095], [-2.765, 9.046, 21.075], [-3.995, 11.22, 21.086], [-1.21, 1.339, 21.15], [-0.595, 10.286, 21.093], [-5.838, 4.437, 21.114]]}, "structure_relaxed_in_r2scan": {"lattice_angstrom": [[4.013, 8.027, 0.0], [-8.027, 4.013, 0.0], [-0.757, -1.032, 36.457]], "species": ["Cu", "Cu", "Cu", "Cu", "Cu", "Cu", "Cu", "Cu", "Cu", "Cu", "Cu", "Cu", "Cu", "Cu", "Cu", "Cu", "Cu", "Cu", "Cu", "Cu", "Cu", "Cu", "Cu", "Cu", "Cu", "Ge", "Ge", "Ge", "Ge", "Ge", "Ge", "Ge", "Ge", "Ge", "Ge", "Ge", "Ge", "Ge", "Ge", "Ge", "Ge", "Ge", "Ge", "Ge", "Ge", "Ge", "Ge", "Ge", "Ge", "Ge", "Ge", "Ge", "Ge", "Ge", "Ge", "Ge", "Ge", "Ge", "Ge", "Ge", "Ge", "Ge", "Ge", "Ge", "Ge", "Ge", "Ge", "Ge", "Ge", "Ge", "Ge", "Ge", "Ge", "Ge", "Ge", "Ge", "Ge", "Ge", "Ge", "Ge", "Ge", "Ge", "Ge", "Ge", "Ge", "Ge", "Ge", "Ge", "Ge", "Ge", "Ge", "Ge", "Ge", "Ge", "Ge", "Ge", "Ge", "Ge", "Cu", "Ge", "Ge", "Cu", "Cu", "Cu", "Cu", "Cu", "Cu", "Cu", "Cu", "Cu", "Cu", "Cu", "Cu", "Cu", "Cu", "Cu", "Cu", "Cu", "Cu", "Cu", "Cu", "Cu", "Cu", "Cu", "Cu", "Cu", "Cu", "Cu", "Cu", "Cu", "Cu", "Cu", "Cu", "Cu", "Cu", "Cu", "Cu", "Cu", "Cu", "Cu", "Cu", "Cu", "Cu", "Cu", "Cu", "Cu", "Cu", "Cu", "Cu", "Cu", "Cu", "Cu", "Cu", "Cu", "Cu", "Cu", "Cu", "Cu", "Cu", "Cu", "Cu", "Cu", "Cu", "Cu", "Cu", "Cu", "Cu", "Cu", "Cu", "Cu", "Cu", "Cu", "Cu", "Cu", "Cu", "Cu", "Cu", "Cu", "Cu", "Cu"], "cartesian_positions_angstrom": [[-3.708, 10.532, -13.6], [-0.332, 9.618, -13.606], [-5.572, 3.734, -13.589], [-2.477, 8.397, -13.572], [-6.761, 5.907, -13.525], [-2.17, 2.813, -13.525], [-1.292, 6.219, -13.518], [-0.909, 0.625, -13.53], [0.873, 7.483, -13.518], [2.14, 5.298, -13.508], [-0.016, 4.053, -13.475], [-4.597, 7.194, -13.491], [-3.456, 4.932, -13.492], [1.378, 9.19, -11.763], [2.606, 6.976, -11.762], [-0.333, 2.282, -11.743], [0.296, 5.82, -11.721], [-5.111, 5.438, -11.72], [-2.956, 6.685, -11.719], [-0.882, 8.162, -11.694], [-7.15, 3.945, -11.707], [-4.154, 3.088, -11.651], [-1.884, 4.375, -11.655], [-3.941, 9.032, -11.638], [1.846, 3.711, -11.643], [-2.026, 10.041, -10.394], [-1.356, 6.059, -9.926], [-6.734, 5.998, -9.92], [1.646, 5.977, -9.806], [-1.595, 2.017, -9.774], [-6.092, 3.924, -8.672], [-1.942, 8.132, -8.665], [-1.936, 4.078, -8.498], [1.929, 3.942, -8.489], [2.009, 8.009, -8.434], [-4.05, 4.055, -7.204], [-3.978, 7.98, -7.198], [-3.982, 11.951, -7.075], [-0.032, 8.104, -7.08], [-0.006, 4.016, -6.987], [-0.001, 10.104, -5.69], [-4.013, 6.016, -5.713], [-4.012, 9.956, -5.686], [0.002, 1.956, -5.666], [-0.003, 6.07, -5.663], [2.007, 6.02, -4.257], [-2.007, 2.007, -4.257], [-2.007, 6.02, -4.257], [-2.007, 10.033, -4.257], [-6.02, 6.02, -4.257], [2.007, 8.027, -2.838], [-2.007, 4.013, -2.838], [-2.007, 8.027, -2.838], [-6.02, 4.013, -2.838], [-6.02, 8.027, -2.838], [-4.013, 8.027, -1.419], [0.0, 0.0, -1.419], [0.0, 4.013, -1.419], [0.0, 8.027, -1.419], [-4.013, 4.013, -1.419], [-4.013, 10.033, 0.0], [0.0, 2.007, 0.0], [0.0, 6.02, 0.0], [0.0, 10.033, 0.0], [-4.013, 6.02, 0.0], [-2.007, 6.02, 1.419], [-2.007, 10.033, 1.419], [-6.02, 6.02, 1.419], [2.007, 6.02, 1.419], [-2.007, 2.007, 1.419], [-2.007, 8.027, 2.838], [-6.02, 4.013, 2.838], [-6.02, 8.027, 2.838], [2.007, 8.027, 2.838], [-2.007, 4.013, 2.838], [0.0, 4.013, 4.257], [0.0, 8.027, 4.257], [-4.013, 4.013, 4.257], [-4.013, 8.027, 4.257], [0.0, 0.0, 4.257], [-0.024, 6.017, 5.685], [0.051, 10.034, 5.685], [-4.029, 6.027, 5.704], [-4.052, 10.025, 5.662], [0.043, 1.996, 5.683], [-2.015, 10.02, 6.998], [1.969, 6.023, 7.116], [-2.023, 6.047, 7.123], [-1.922, 2.023, 7.126], [-6.02, 5.985, 7.19], [-1.968, 8.101, 8.506], [2.096, 8.023, 8.573], [1.948, 4.036, 8.615], [-2.034, 4.049, 8.589], [-5.996, 3.864, 8.576], [-3.991, 3.151, 9.92], [-3.995, 8.086, 9.929], [0.082, 8.359, 9.96], [0.9, 2.34, 10.208], [-3.948, 11.7, 10.097], [-0.158, 4.619, 10.126], [-3.78, 5.622, 10.262], [0.171, 6.461, 11.76], [-4.396, 9.613, 11.785], [-3.01, 1.824, 11.911], [2.306, 7.721, 11.935], [-0.776, 2.995, 11.979], [-1.971, 5.198, 11.984], [1.45, 4.278, 11.966], [-2.248, 10.782, 11.975], [-5.419, 6.113, 12.036], [-3.259, 7.313, 12.044], [-1.129, 8.552, 12.05], [-7.556, 4.901, 12.084], [-4.154, 4.017, 12.125], [1.869, 5.989, 13.716], [-0.281, 4.755, 13.776], [0.626, 8.105, 13.771], [-2.78, 9.062, 13.802], [-1.271, 1.341, 13.802], [-2.436, 3.489, 13.812], [-1.534, 6.876, 13.811], [-4.945, 7.864, 13.801], [-4.014, 11.202, 13.804], [0.937, 2.584, 13.836], [-0.621, 10.284, 13.839], [-5.865, 4.423, 13.866], [-3.69, 5.673, 13.875], [-4.479, 9.525, 15.624], [2.315, 7.657, 15.633], [0.17, 6.432, 15.61], [-1.068, 8.576, 15.635], [-2.316, 10.741, 15.658], [-7.577, 4.885, 15.623], [-0.758, 3.043, 15.634], [-2.932, 1.784, 15.631], [-4.15, 3.957, 15.644], [-5.396, 6.141, 15.655], [1.393, 4.292, 15.624], [-1.984, 5.188, 15.641], [-3.235, 7.372, 15.643], [-4.014, 11.217, 17.464], [-1.233, 1.337, 17.459], [0.632, 8.12, 17.47], [-0.605, 10.282, 17.459], [-5.862, 4.427, 17.445], [0.925, 2.573, 17.457], [-0.295, 4.731, 17.473], [-2.453, 3.489, 17.458], [-3.692, 5.656, 17.46], [-4.943, 7.828, 17.455], [1.851, 5.966, 17.458], [-1.531, 6.883, 17.446], [-2.775, 9.053, 17.465], [-7.559, 4.892, 19.275], [-0.767, 3.032, 19.31], [-2.919, 1.798, 19.288], [-4.159, 3.955, 19.272], [-5.397, 6.121, 19.28], [1.389, 4.258, 19.288], [0.156, 6.421, 19.296], [-1.995, 5.183, 19.283], [-3.243, 7.342, 19.27], [-4.477, 9.517, 19.265], [2.322, 7.663, 19.295], [-1.072, 8.579, 19.262], [-2.301, 10.761, 19.276], [0.934, 2.567, 21.127], [-0.312, 4.718, 21.143], [-2.475, 3.493, 21.125], [-3.707, 5.634, 21.11], [-4.939, 7.813, 21.092], [1.84, 5.952, 21.099], [0.634, 8.122, 21.102], [-1.549, 6.877, 21.084], [-2.777, 9.046, 21.066], [-4.0, 11.219, 21.084], [-1.22, 1.335, 21.133], [-0.606, 10.278, 21.086], [-5.853, 4.441, 21.102]]}}], "run_times": ["structure search with the learned potential PET-MAD, 4 runs (141 to 183 atoms): 487 to 1,323 s each on 16 vCPUs (AMD EPYC, Intel Xeon).", "r²SCAN relaxation in our DFT code, 4 runs (141 to 183 atoms): 177 to 375 s each on 16 vCPUs (AMD EPYC).", "r²SCAN single point in our DFT code (183 atoms): 1,092 s on 60 vCPUs (AMD EPYC).", "r²SCAN single point in our DFT code, 2 runs (180 to 183 atoms): 341 to 370 s each on 60 vCPUs (AMD EPYC).", "r²SCAN single point in our DFT code (141 atoms): 283 s on 16 vCPUs (AMD EPYC)."]}